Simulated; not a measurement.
{"formula": "La3RhAg", "space_group": "Cmcm", "property": "Bader charges", "method": {"name": "r²SCAN, with Bader's analysis of the density", "program": "our DFT code", "known_error": "In our tests on over 100 crystals, our DFT code's and VASP's mean charges of an element differed by 0.01 e in the median, and by about 0.3 e at most, in perchlorates, where our DFT code's match a calculation with all the electrons."}, "notes": ["Sites are numbered by element in the order of the structure's list, and are given only where an element's atoms differ by 0.05 e or more.", "A Bader charge is not an oxidation state: in a salt it's usually smaller, and in an alloy it also counts how the atoms share the space.", "Our own script averages the atoms' charges, and gives any maximum of the density on a bond between two like atoms of a non-metal or metalloid to those atoms.", "Electrons between the atoms, as in an electride, count as an atom's unless the density has a maximum there."], "caution": "The crystal's structure or ground state is in some doubt; see the notes after the results.", "values": {"mean_charges_e": {"La": 1.08, "Rh": -1.85, "Ag": -1.38}, "charges_of_unlike_sites_e": {"La1": 1.15, "La2": 1.04}, "mean_basin_volumes_Å3": {"La": 27.2, "Rh": 30.6, "Ag": 34.1}}, "structure": {"cell": {"a": 4.808, "b": 11.615, "c": 10.481}, "sites": [["La", "4c", 0, 0.0663, 0.25], ["La", "8f", 0, 0.3516, 0.04], ["Rh", "4a", 0, 0, 0], ["Ag", "4c", 0, 0.7726, 0.25]], "relaxed_in": "r²SCAN", "starting_structure": "a calculated one from the Alexandria database"}, "ground_state": {"method": "r²SCAN", "program": "our DFT code", "energy_above_hull_meV_per_atom": 32, "magnetic_order": "none"}, "notes_on_the_results": {"notes": ["The remaining notes are on the crystal's structure and ground state.", "Another structure of this formula, one built by analogy with a form of La₃RhSn, in space group Pnma, lies 25 meV per atom below the crystal."]}, "run_times": {"this_property": ["Our DFT code, r²SCAN single point with Bader charges (10 atoms, 320 k-points): 41 s on 4 vCPUs (AMD EPYC)."]}}